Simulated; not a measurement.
{"formula": "Ca2CuZn2As3", "space_group": "P6_3/mmc", "property": "electric field gradients and quadrupole couplings", "method": {"name": "r²SCAN", "program": "dft", "known_error": "In our tests on 74 crystals, 83 quadrupole couplings of various elements lay typically 10% from the measured ones, and within 25% four times in five, though small ones can be far off."}, "notes": ["The gradients are for atoms at rest. Vzz is the tensor's principal value of largest size. A coupling is the size of eQVzz/h, for the isotope's tabulated quadrupole moment Q (Stone, IAEA, INDC(NDS)-0833, 2021). A site's number counts its element's sites in the structure's order."], "caution": "The crystal's structure or ground state is in some doubt; see the notes after the results.", "values": {"sites": {"Ca": {"Vzz_1e21_V_per_m2": -0.163, "asymmetry": 0.0, "isotope": "43Ca", "quadrupole_coupling_size_MHz": 0.161, "highest_NQR_line_MHz": 0.034}, "Cu": {"Vzz_1e21_V_per_m2": 9.42, "asymmetry": 0.0, "Vzz_axis": "along c", "isotope": "63Cu", "quadrupole_coupling_size_MHz": 50.1, "highest_NQR_line_MHz": 25.1}, "Zn": {"Vzz_1e21_V_per_m2": 0.94, "asymmetry": 0.0, "isotope": "67Zn", "quadrupole_coupling_size_MHz": 2.77, "highest_NQR_line_MHz": 0.832}, "As1": {"Vzz_1e21_V_per_m2": -4.13, "asymmetry": 0.0, "isotope": "75As", "quadrupole_coupling_size_MHz": 31.1, "highest_NQR_line_MHz": 15.5}, "As2": {"Vzz_1e21_V_per_m2": -0.77, "asymmetry": 0.0, "isotope": "75As", "quadrupole_coupling_size_MHz": 5.81, "highest_NQR_line_MHz": 2.9}}}, "structure": {"cell": {"a": 4.153, "c": 21.88}, "sites": [["Ca", "4e", 0, 0, 0.1595], ["Cu", "2c", "1/3", "2/3", 0.25], ["Zn", "4f", "1/3", "2/3", 0.542], ["As", "2d", "1/3", "2/3", 0.75], ["As", "4f", "1/3", "2/3", 0.0766]], "relaxed_in": "r²SCAN", "starting_structure": "a calculated one, made by putting other elements into a structure from the Materials Project or the Crystallography Open Database and relaxing it with the learned potential PET-OMat"}, "ground_state": {"method": "r²SCAN", "program": "dft", "energy_above_hull_meV_per_atom": 0, "magnetic_order": "none"}, "notes_on_the_results": {"notes": ["By Löwdin's projections, Cu's d orbitals hold 9.77 electrons, and dxy + dx²−y² − (dxz + dyz)/2 − dz² is −0.04, with z along the axis of Vzz. These counts move charge from anions to cations, so they compare only between sites with like neighbours, and to about 0.03 electron. A positive imbalance makes Vzz more positive, but uneven p orbitals, which aren't counted, often outweigh it.", "The remaining notes are on the crystal's structure and ground state.", "In r²SCAN, a gap as narrow as this crystal's is often half the real one, or less."]}, "run_times": {"this_property": ["r²SCAN single point with electric field gradients (16 atoms, 162 k-points): 26 s on 4 vCPUs (AMD EPYC).", "r²SCAN single point (16 atoms, 162 k-points): 35 s on 4 vCPUs (AMD EPYC).", "Together these used 4.1 vCPU-minutes."]}}